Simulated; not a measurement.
{"formula": "Na2CdGe2Se6", "space_group": "Cc", "property": "relaxed structure and ground state", "method": {"name": "SCAN", "program": "VASP 6.6.1", "in_general": "The crystal is relaxed with density functional theory in VASP, a plane-wave PAW code, using SCAN, a meta-GGA functional, with spin. DFT starts from a learned potential's guess (PET-MAD or PET-OMat) where that lies near the starting structure, and from the starting structure too where the guess goes far. A few collinear magnetic orders are tried wherever a moment survives, and the relaxation keeps the starting symmetry unless such an order lowers it. All this is at 0 K, for perfectly ordered crystals, without zero-point energy, spin–orbit coupling, a Hubbard U or long-range dispersion forces. VASP gives the energies, forces and stresses, and our own optimiser moves the atoms and the cell, with the stress corrected for the finite cutoff."}, "values": {"volume_Å3_per_atom": 27.59, "density_g_per_cm3": 4.25, "formation_energy_eV_per_atom": -0.685, "band_gap_eV": 1.78, "least_direct_gap_eV": 1.78, "magnetic_order": "none"}, "structure": {"cell": {"a": 7.605, "b": 13.255, "c": 12.176, "beta": 98.44}, "sites": [["Na", "4a", 0, 0.0063, 0], ["Na", "4a", 0.107, 0.2998, 0.6317], ["Cd", "4a", 0.1661, 0.2505, 0.2881], ["Ge", "4a", 0.0444, 0.3596, 0.0088], ["Ge", "4a", 0.3588, 0.0226, 0.7603], ["Se", "4a", 0.0898, 0.0572, 0.2722], ["Se", "4a", 0.1247, 0.4323, 0.8426], ["Se", "4a", 0.31, 0.3436, 0.13], ["Se", "4a", 0.3434, 0.1887, 0.8145], ["Se", "4a", 0.3692, 0.2856, 0.4804], ["Se", "4a", 0.3892, 0.0039, 0.0684]], "relaxed_in": "SCAN", "starting_structure": "a measured one from the Crystallography Open Database", "before_relaxation": {"space_group": "Cc", "cell": {"a": 7.589, "b": 13.182, "c": 12.069, "beta": 98.83}, "sites": [["Na", "4a", 0, 0.0066, 0], ["Na", "4a", 0.1046, 0.2986, 0.6273], ["Cd", "4a", 0.1699, 0.2499, 0.2908], ["Ge", "4a", 0.0473, 0.3611, 0.0121], ["Ge", "4a", 0.3636, 0.0231, 0.764], ["Se", "4a", 0.0953, 0.0565, 0.2735], ["Se", "4a", 0.1267, 0.4323, 0.845], ["Se", "4a", 0.3107, 0.345, 0.1345], ["Se", "4a", 0.35, 0.1882, 0.82], ["Se", "4a", 0.3757, 0.2842, 0.4832], ["Se", "4a", 0.3901, 0.0022, 0.0713]]}}, "measured": ["Measured at an unlisted temperature: a = 7.589 Å, b = 13.182 Å, c = 12.069 Å and β = 98.83° (Li et al., Dalton Transactions, 2017; COD 7041836). The relaxed volume is 1.8% larger. In the measured cell, the relaxed fractional coordinates put every atom within 0.09 Å of its measured place."], "notes_on_the_results": {"notes": ["Relaxed Na₂CdGe₂Se₆: space group Cc, 22 atoms in the primitive cell, 27.59 Å³ per atom, 4.25 g/cm³", "Neighbours: Na1 has 6 Se at 2.93 to 3.35 Å. Na2 has 5 Se at 2.91 to 3.12 Å. Cd has 4 Se (1 at 2.63 and 3 at 2.65 Å) [CdSe₄ tetrahedron, angles 96 to 121°]. Ge1 and Ge2 have 4 Se at 2.31 to 2.44 Å [GeSe₄ tetrahedron, angles 98 to 116°]. Se1 and Se3 have 1 Ge at 2.33 Å, 1 Cd at 2.63 to 2.65 Å and 2 Na at 2.95 to 3.35 Å. Se2 and Se6 have 2 Ge at 2.40 to 2.44 Å (104 to 107° apart) and 2 Na at 2.95 to 3.34 Å. Se4 has 1 Ge at 2.31 Å, 1 Cd at 2.65 Å (Ge–Se–Cd 100°) and 1 Na at 3.03 Å. Se5 has 1 Ge at 2.34 Å, 1 Cd at 2.65 Å and 2 Na at 2.91 and 2.93 Å. The shortest Cd–Ge distance is 3.69 Å, Ge–Ge 3.82 Å and Na–Ge 3.89 Å.", "Formation energy: −0.685 eV per atom, from bcc Na (space group Im-3m), hcp Cd (space group P6_3/mmc), Ge (space group Fd-3m) and trigonal Se (space group P3_121).", "Magnetism: no moments survive from a start with parallel spins.", "Band gap (SCAN): 1.78 eV, direct, at Γ."]}, "run_times": {"this_calculation": ["The learned potential PET-MAD, first guess at the structure, which DFT may not use (22 atoms): 14 s on 4 vCPUs (AMD EPYC).", "VASP, SCAN single point, 2 runs (22 atoms): 4.2 min (12 k-points, spin-polarised, light settings) and 6.4 min (40 k-points) on 16 vCPUs (AMD EPYC).", "The learned potential PET-OMat, finite-difference Hessian to precondition DFT's relaxation (22 atoms): 12 s on 4 vCPUs (AMD EPYC).", "VASP, SCAN relaxation (22 atoms, 12 k-points, 3 steps): 10 min on 16 vCPUs (AMD EPYC).", "VASP, SCAN single point with band energies (22 atoms, 18 k-points, bands at 50 k-points): 18 min on 16 vCPUs (AMD EPYC).", "Together these used 10 vCPU-hours."]}}